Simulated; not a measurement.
{"formula": "NiPt3", "space_group": "P4/mmm", "property": "dilute substitutional solute", "of": {"solute": "Zn"}, "method": {"name": "r²SCAN supercell, relaxed in a fixed cell and corrected for its strain", "program": "dft", "known_error": "In pure non-magnetic metals, plain r²SCAN missed 22 measured heats of solution by 0.13 eV on average and up to 0.5, 32 changes of volume by 0.6 Å³ and up to 3.8, with transition metals' the worst, and 18 bindings with a vacancy by 0.07 eV and up to 0.2, and all three heats at saturation were 0.3 to 0.7 eV too high; no compound was checked; no magnet was checked in this functional."}, "notes": ["One atom of Zn took the place of one of Ni or Pt in a ferromagnetic supercell of 48 atoms that repeats every 9.3 Å, and the atoms were relaxed in the fixed cell. Each of three unlike sites was calculated.", "An element's sites are numbered in the order in which the structure lists them.", "The values leave out spin–orbit coupling.", "The remaining notes are on the crystal's structure and ground state.", "r²SCAN can give a metal moments that are too large, or that the real one lacks, and can choose the wrong order."], "values": {"replaces": "Ni", "heat_of_solution_from_its_element_eV": -1.13, "chemical_potential_of_the_replaced_atom_for_that_heat_from_its_element_eV": -0.31, "heat_of_solution_at_saturation_eV": 0.34, "change_of_volume_Å3_per_solute_atom": 1.9}, "structure": {"cell": {"a": 2.744, "c": 7.564}, "sites": [["Ni", "1a", 0, 0, 0], ["Pt", "1b", 0, 0, 0.5], ["Pt", "2h", 0.5, 0.5, 0.2284]], "relaxed_in": "r²SCAN", "starting_structure": "a calculated one from the Alexandria database"}, "ground_state": {"method": "r²SCAN", "program": "dft", "energy_above_hull_meV_per_atom": 3, "magnetic_order": "ferromagnetic"}, "notes_on_the_results": {"notes": ["Its heat of solution on Ni is −1.13 eV, counted from hcp Zn (space group P6_3/mmc), so dissolving it gives off heat. That is for the growth of the host that favours the solute most, with a chemical potential, counted from the element at 0 K, of −0.31 eV for Ni, in equilibrium with solid NiPt₂ from Alexandria and solid Ni₂Pt₇ from Alexandria. The heat would be −1.13 eV on Pt1 and −0.86 eV on Pt2, in the growth that favours each. At saturation the heat on Ni is 0.34 eV, with chemical potentials, counted from the elements at 0 K, of −1.47 eV for Zn and −0.31 eV for Ni, in equilibrium with solid NiPt₂ from Alexandria, solid Ni₂Pt₇ from Alexandria and solid Pt₇Zn (structure by analogy). That heat depends on how stable solid NiPt₂, solid Ni₂Pt₇ and solid Pt₇Zn really are, for which only a predicted structure was used. The higher the heat at saturation, the less dissolves.", "With the Zn on Ni, relaxing moves the nearest atoms: 8 Pt by 0.02 Å outwards; 4 Ni by under 0.01 Å. The Zn stays on the site, and as nearest neighbours has 8 Pt at 2.62 Å and 4 Ni at 2.75 Å. By the cell's stress and the host's bulk modulus, each atom of Zn would swell the crystal by 1.9 Å³, or 13% of a mean atom's volume. The Zn has next to no moment. It changes the crystal's net moment by −1.98 μB.", "On Pt1 the Zn would change the volume by −1.6 Å³, and has 12 Pt at 2.71 to 2.81 Å. On Pt2 it would change the volume by −1.3 Å³, and has 4 Ni at 2.66 Å and 8 Pt at 2.72 Å.", "No site between the atoms was calculated. Each cell was relaxed again after the Zn had been pushed 0.3 Å off its place, so that no symmetry could hold it. That gained no more than 0.02 eV. A lower form may still have been missed. Zero-point motion and the entropy of vibrations are left out."]}, "run_times": {"this_property": ["Choice of a supercell: 3 s on 16 vCPUs (AMD EPYC).", "r²SCAN single point (4 atoms, 2,592 k-points, spin-polarised): 53 s on 4 vCPUs (AMD EPYC).", "r²SCAN single point, 2 runs (4 atoms, 2,592 k-points, spin-polarised): 48 to 60 s each on 4 vCPUs (AMD EPYC).", "r²SCAN single point, 3 runs (48 atoms, 6×6×6 k-mesh, spin-polarised): 3.7 to 9.2 min each on 16 vCPUs (AMD EPYC), summing to 18 min.", "r²SCAN relaxation in a fixed cell, 9 runs (48 atoms, 24 k-points, spin-polarised): from 45 s (4 steps) to 2.7 min (5 steps) on 16 vCPUs (AMD EPYC), summing to 15 min.", "Together these used 9.1 vCPU-hours.", "Its runs, timed or not, include those on the perfect crystal, but not any shared ones behind its elements' energies and its competing phases."]}}